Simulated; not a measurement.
{"formula": "Ba2LuNbO6", "space_group": "Fm-3m", "property": "Bader charges", "method": {"name": "r²SCAN, with Bader's analysis of the density", "program": "our DFT code", "known_error": "In our tests on over 100 crystals, our DFT code's and VASP's mean charges of an element differed by 0.01 e in the median, and by about 0.3 e at most, in perchlorates, where our DFT code's match a calculation with all the electrons."}, "notes": ["A Bader charge is not an oxidation state: in a salt it's usually smaller, and in an alloy it also counts how the atoms share the space.", "Our own script averages the atoms' charges, and gives any maximum of the density on a bond between two like atoms of a non-metal or metalloid to those atoms.", "The remaining notes are on the crystal's structure and ground state.", "In a wide-gap oxide of Ti, V, Nb, Ta, Mo or W, the gap in r²SCAN is typically 0 to 15% below the measured edge of absorption, by our tests."], "structure": {"cell": {"a": 8.386}, "sites": [["Ba", "8c", 0.25, 0.25, 0.25], ["Lu", "4a", 0, 0, 0], ["Nb", "4b", 0.5, 0.5, 0.5], ["O", "24e", 0.2619, 0, 0]], "relaxed_in": "r²SCAN", "starting_structure": "a calculated one from the Materials Project"}, "values": {"mean_charges_e": {"Ba": 1.59, "Lu": 2.18, "Nb": 2.86, "O": -1.37}, "mean_basin_volumes_Å3": {"Ba": 22.6, "Lu": 11.3, "Nb": 8.8, "O": 13.7}}, "ground_state": {"method": "r²SCAN", "program": "our DFT code", "energy_above_hull_meV_per_atom": 0, "magnetic_order": "none"}, "run_times": {"this_property": ["Our DFT code, r²SCAN single point with Bader charges (10 atoms, 7×7×7 k-mesh): 11 s on 4 vCPUs (AMD EPYC)."]}}